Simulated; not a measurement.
{"formula": "Ge2ON2", "space_group": "Cmc2_1", "property": "Pockels effect", "method": {"name": "r²SCAN perturbation theory for χ⁽²⁾, the Raman tensors, the Born charges and the vibrations at Γ, in a clamped cell at 0 K and at low optical frequency", "program": "Our DFT code, with our own scripts for combining those by Veithen, Gonze and Ghosez's formula", "known_error": "In our tests on ten bulk crystals with gaps over 1.5 eV in r²SCAN, a main entry was typically 16% from the measured one and 0.6 to 1.3 times it, but three or four times off against films of AlN and GaN, and other entries were rougher."}, "notes": ["r is in Voigt's notation, with x, y and z along a, b and c. Symmetry gives the entries that aren't listed, and all change sign in the inverted crystal.", "Each largest value is over all polarisations of the light and directions of the field. The field's sense, which isn't given, is the one that makes r positive, and its parts' signs follow that.", "A field E changes the refractive index n by −n³rE/2.", "The remaining notes are on the crystal's structure and ground state.", "The gap in r²SCAN is typically 20 to 30% too narrow, by our tests."], "caution": "The crystal's structure or ground state is in some doubt; see the notes after the results.", "structure": {"cell": {"a": 9.33, "b": 5.775, "c": 5.124}, "sites": [["Ge", "8b", 0.1751, 0.1542, 0], ["O", "4a", 0, 0.2404, 0.0817], ["N", "8b", 0.2083, 0.1283, 0.6508]], "relaxed_in": "r²SCAN", "starting_structure": "a measured one from the Crystallography Open Database"}, "values": {"largest_r_pm_per_V": 1.57, "largest_n3r_pm_per_V": 11.9, "largest_n3r_over_the_permittivity_along_the_field_pm_per_V": 1.57, "of_the_largest_r": {"light_polarised": "along b", "field": "along c", "electrons_part_pm_per_V": 0.48, "ions_part_pm_per_V": 1.09, "clamped_permittivity_along_the_field": 7.6, "vibrations_that_give_most": [{"frequency_cm-1": 242, "part_pm_per_V": 0.87, "kinetic_energy": "61% on O, 27% on Ge and 12% on N"}, {"frequency_cm-1": 144, "part_pm_per_V": 0.62, "kinetic_energy": "61% on Ge and 33% on O"}, {"frequency_cm-1": 211, "part_pm_per_V": -0.36, "kinetic_energy": "45% on N, 33% on O and 22% on Ge"}]}, "r_pm_per_V": {"r23": -1.57, "r33": 1.39, "r13": -0.82, "r51": -0.7, "r42": -0.65}, "electrons_parts_pm_per_V": {"r23": -0.48, "r33": 1.37, "r13": -0.79, "r51": -0.7, "r42": -0.46}, "ions_parts_pm_per_V": {"r23": -1.09, "r33": 0.02, "r13": -0.02, "r51": 0.01, "r42": -0.19}, "refractive_indices_for_light_polarised": {"along a": 1.897, "along b": 1.966, "along c": 2.01}}, "measured": ["Measured on Ge2N2O (phase not stated): refractive index 1.8 (film, GeO2 layer nitrided by long ammonia anneal)."], "ground_state": {"method": "r²SCAN", "program": "our DFT code", "energy_above_hull_meV_per_atom": 4, "magnetic_order": "none"}, "notes_on_the_results": {"notes": ["The electrons' response keeps r²SCAN's own gap, which is about 3.4 eV on its k-mesh, though a mesh can miss the band edges. The cell is clamped, as above its acoustic resonances, so the part that a piezoelectric strain adds is left out.", "The product n³r is largest for about the same light and field as r.", "The ratio of n³r to the clamped permittivity along the field is largest for about the same light and field as r.", "The remaining notes are on the crystal's structure and ground state.", "Only estimates put some other structures of this formula higher, so one may still be lower. They rest partly on a stored DFT result in VASP's r²SCAN, shifted by a fit to the scale of our DFT code's r²SCAN, and partly on structures that a learned potential relaxed, and DFT didn't."]}, "run_times": {"this_property": ["Our DFT code, r²SCAN DFPT Raman tensors and χ⁽²⁾ with their ground state (10 atoms, 3×3×3 k-mesh, 6×6×6 k-mesh for the density and further k-points of its own for the field's response): 46 s on 16 vCPUs (AMD EPYC).", "Our DFT code, r²SCAN DFPT Γ-point phonons, permittivity and Born charges with their ground state (10 atoms, 72 k-points, further k-points of its own for the field's response): 11 s on 16 vCPUs (AMD EPYC).", "Together these used 15 vCPU-minutes."]}}